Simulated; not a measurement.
{"formula": "Ba2TiO4", "space_group": "P2_1/c", "property": "relaxed structure and ground state", "method": {"name": "r²SCANh", "program": "dft", "in_general": "The crystal is relaxed with density functional theory in a plane-wave PAW code, using r²SCANh, a hybrid of r²SCAN with a tenth of exact exchange, with spin. DFT starts from a learned potential's guess (PET-MAD or PET-OMat) where that lies near the starting structure, and from the starting structure too where the guess goes far. A few collinear magnetic orders are tried wherever a moment survives, and the relaxation keeps the starting symmetry unless such an order lowers it. All this is at 0 K, for perfectly ordered crystals, without zero-point energy, spin–orbit coupling, a Hubbard U or long-range dispersion forces. Here r²SCAN relaxes each crystal first and searches its magnetic orders. r²SCANh then relaxes it again on a coarser k-mesh, and its energy is corrected to the usual mesh by the change that r²SCAN shows between the two. That leaves an error of about 2 meV per atom in an insulator, and up to 20 in a metal. Where both functionals give a crystal no moments and a gap of over 0.15 eV, and r²SCAN shows that the coarser mesh displaces its structure, that is corrected in the same way."}, "structure": {"cell": {"a": 6.139, "b": 7.669, "c": 11.856, "beta": 117.44}, "sites": [["Ba", "4e", 0.0248, -0.0013, 0.3004], ["Ba", "4e", 0.3066, 0.1596, 0.0742], ["Ti", "4e", 0.3435, 0.7198, 0.0829], ["O", "4e", 0.1431, 0.6759, 0.6375], ["O", "4e", 0.2595, 0.6811, 0.4285], ["O", "4e", 0.279, 0.0088, 0.5652], ["O", "4e", 0.3341, 0.2402, 0.8117]], "relaxed_in": "r²SCANh", "starting_structure": "a measured one from the Crystallography Open Database", "before_relaxation": {"space_group": "P2_1/c", "cell": {"a": 6.096, "b": 7.681, "c": 11.902, "beta": 117.77}, "sites": [["Ba", "4e", 0.0285, 0.0002, 0.3006], ["Ba", "4e", 0.31, 0.1588, 0.0754], ["Ti", "4e", 0.3413, 0.7202, 0.0824], ["O", "4e", 0.1445, 0.6757, 0.6396], ["O", "4e", 0.2505, 0.6801, 0.4267], ["O", "4e", 0.2872, 0.0066, 0.569], ["O", "4e", 0.3333, 0.2366, 0.8143]]}}, "values": {"volume_Å3_per_atom": 17.69, "density_g_per_cm3": 5.18, "band_gap_eV": 5.62, "least_direct_gap_eV": 5.74, "magnetic_order": "none"}, "measured": ["Measured at an unlisted temperature: a = 6.096 Å, b = 7.681 Å, c = 11.902 Å and β = 117.77° (Wu and Brown, Acta Crystallographica B 29, 2009, 1973; COD 2107242). The relaxed volume is 0.5% larger. In the measured cell, the relaxed fractional coordinates put every atom within 0.06 Å of its measured place."], "notes_on_the_results": {"notes": ["Relaxed Ba₂TiO₄: space group P2_1/c, 28 atoms in the primitive cell, 17.69 Å³ per atom, 5.18 g/cm³", "Neighbours: Ba1 has 8 O at 2.70 to 2.96 Å. Ba2 has 8 O at 2.55 to 3.46 Å and 1 Ti at 3.38 Å [2 more O at 3.65 to 3.75 Å]. Ti has 4 O (1 at 1.79 and 3 at 1.82 Å) [TiO₄ tetrahedron, angles 104 to 112°]. O1 has 1 Ti at 1.82 Å and 4 Ba at 2.71 to 2.98 Å. O2 has 1 Ti at 1.82 Å and 5 Ba (4 at 2.68 to 3.07 and 1 at 3.46 Å). O3 has 1 Ti at 1.79 Å and 3 Ba (1 at 2.55, 1 at 2.79 and 1 at 2.96 Å). O4 has 1 Ti at 1.82 Å and 4 Ba (3 at 2.70 to 2.85 and 1 at 3.25 Å). The shortest Ba–Ba distance is 3.90 Å.", "Formation energy: −3.305 eV per atom, from bcc Ba (space group Im-3m), hcp Ti (space group P6_3/mmc) and O₂ molecules.", "Magnetism: no moments.", "r²SCAN had relaxed the crystal to 17.77 Å³ per atom.", "Band gap (r²SCANh): 5.62 eV, indirect, from the zone-boundary point k = (0.5, 0, 0) to Γ. The least direct gap is 5.74 eV, at Γ. On this structure r²SCAN's gap is 4.82 eV, and its least direct gap is 4.94 eV. Here k is in the reciprocal axes of the conventional cell."]}, "run_times": {"this_calculation": ["r²SCAN single point, 3 runs (28 atoms): from 11 s to 14 s (both of those: 80 k-points) on 16 vCPUs (AMD EPYC), summing to 39 s.", "r²SCAN single point (28 atoms, 8 k-points): 7 s on 4 vCPUs (AMD EPYC).", "r²SCAN relaxation (28 atoms, 24 k-points, 5 steps): 18 s on 16 vCPUs (AMD EPYC).", "r²SCANh relaxation (28 atoms, 8 k-points, 5 steps): 33 s on 16 vCPUs (AMD EPYC).", "r²SCAN single point with band energies, 3 runs (28 atoms, 24 k-points): from 7 s (bands at 10 k-points) to 15 s (bands at 74 k-points) on 16 vCPUs (AMD EPYC), summing to 32 s.", "r²SCANh single point with band energies (28 atoms, 12 k-points, bands at 2 k-points): 23 s on 16 vCPUs (AMD EPYC).", "Together these used 39 vCPU-minutes."]}}